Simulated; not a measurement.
{"formula": "CsI", "space_group": "Fm-3m", "property": "Seebeck coefficient against doping and temperature", "of": {"carriers": "electrons"}, "method": {"name": "Boltzmann equation at a constant relaxation time, on r²SCAN's bands with spin–orbit coupling and without rVV10", "program": "The DFT code and BoltzTraP2 26.3.1", "known_error": "In our only tests with gaps over 1 eV in r²SCAN, on three oxides and TiCoSb, whose gaps reach 2.2 eV, it fell short of all 14 measured coefficients, typically by a third."}, "notes": ["BoltzTraP2 interpolated the bands from 57 k-points that symmetry leaves distinct, and misses further points near the edges by about 1 meV.", "Each mass is that of one parabolic band with as many electrons and the same conductivity or Seebeck coefficient.", "While one sign of carrier conducts, the coefficient depends on how the relaxation time changes with energy, and not on its length. The second set of values has scattering in proportion to the density of states, which in doped crystals missed measurements by more, nearly always falling short, and sometimes had the wrong sign.", "Doping only moves the Fermi level in the static crystal's bands, which is crude at 10²¹ per cm³. Phonon drag and polarons are left out, and whether the crystal can be so doped or so heated isn't calculated.", "The remaining notes are on the crystal's structure and ground state.", "A real form can lie above another if it is made at high pressure or temperature. DFT can also misrank two forms, as r²SCAN puts rutile above anatase, and hcp Co above bcc.", "The gap of a halide in r²SCAN+rVV10 is typically 25 to 35% too narrow, by our tests.", "With spin–orbit coupling a gap in r²SCAN+rVV10 is usually too narrow, so it needn't be nearer the real one than the gap without."], "caution": "Some of these results are doubtful; see the notes after them.", "values": {"net_doping_per_cm3": [1e+18, 1e+19, 1e+20, 1e+21], "seebeck_coefficient_microvolt_per_K": {"300 K": [-360, -175, -73, -40], "600 K": [-477, -287, -155, -78], "900 K": [-579, -386, -224, -110]}, "seebeck_coefficient_with_scattering_by_density_of_states_microvolt_per_K": {"300 K": [-309, -132, 3, -21], "600 K": [-396, -204, -40, -38], "900 K": [-457, -262, -89, -49]}, "conductivity_over_relaxation_time_1e18_per_ohm_m_s": {"300 K": [0.078, 0.77, 6.9, 52], "600 K": [0.073, 0.72, 6.5, 52], "900 K": [0.066, 0.65, 6.1, 52]}, "fermi_level_above_the_conduction_band_bottom_eV": {"300 K": [-0.04, 0.03, 0.19, 0.44], "600 K": [-0.15, -0.02, 0.16, 0.43], "900 K": [-0.29, -0.1, 0.11, 0.41]}, "conductivity_mass_in_electron_masses": {"300 K": [0.36, 0.37, 0.41, 0.54], "600 K": [0.39, 0.39, 0.43, 0.54], "900 K": [0.43, 0.43, 0.46, 0.54]}, "seebeck_mass_in_electron_masses": {"300 K": [0.35, 0.36, 0.54, 1.4], "600 K": [0.44, 0.46, 0.69, 1.4], "900 K": [0.65, 0.67, 0.85, 1.3]}, "highest_power_factor_over_relaxation_time_1e10_W_per_m_K2_s": {"300 K": 8.9, "600 K": 32, "900 K": 62}, "doping_at_that_power_factor_per_cm3": {"300 K": 5e+20, "600 K": 1e+21, "900 K": 1e+21}, "seebeck_coefficient_at_that_power_factor_microvolt_per_K": {"300 K": -58, "600 K": -79, "900 K": -110}, "with_a_coefficient_of_at_least_100_microvolt_per_K": {"highest_power_factor_over_relaxation_time_1e10_W_per_m_K2_s": {"300 K": 2.5, "600 K": 31}, "doping_at_that_power_factor_per_cm3": {"300 K": 2e+19, "600 K": 5e+20}, "seebeck_coefficient_at_that_power_factor_microvolt_per_K": {"300 K": -119, "600 K": -101}}, "gap_of_these_bands_eV": 4.26}, "structure": {"cell": {"a": 7.674}, "sites": [["Cs", "4a", 0, 0, 0], ["I", "4b", 0.5, 0.5, 0.5]], "relaxed_in": "r²SCAN+rVV10", "starting_structure": "a calculated one from the Materials Project"}, "ground_state": {"method": "r²SCAN+rVV10", "program": "dft", "energy_above_hull_meV_per_atom": 41, "magnetic_order": "none"}, "notes_on_the_results": {"notes": ["The bands have a gap of 4.26 eV, against a gap of 4.57 eV without spin–orbit coupling. Without spin–orbit coupling the ground state has a narrower gap, of 4.45 eV, but these bands' own was kept.", "Within 0.3 eV of their bottom, the conduction bands have minima at Γ (one valley) and at X (3 valleys, 0.23 eV higher). Valleys with a barrier of under 15 meV between them count as one.", "The highest power factor is sought among the dopings of 10¹⁷ to 10²¹ per cm³ that give the coefficient the carriers' own sign, and leave the Fermi level within 0.5 eV of the gap. At 900 K it is still rising at one of those limits. At 300 and 600 K its coefficient is under 100 μV/K in size, so the carriers' own conduction of heat would leave a poor thermoelectric.", "The remaining notes are on the crystal's structure and ground state.", "The crystal lies 41 meV per atom above another structure of this formula, a measured one (COD 9008790) in space group Pm-3m."]}, "run_times": {"this_property": ["r²SCAN single point, 2 runs (2 atoms): 4 s (5×5×5 k-mesh) and 4 s (7×7×7 k-mesh) on 4 vCPUs (AMD EPYC).", "r²SCAN single point with band energies, 2 runs (2 atoms, 5×5×5 k-mesh): 5 s (bands at 2 k-points) and 6 s (bands at 29 k-points) on 4 vCPUs.", "r²SCAN+SOC single point with band energies, 3 runs (2 atoms, 5×5×5 k-mesh): from 6 s (bands at 10 k-points) to 14 s (bands at 51 k-points) on 4 vCPUs (AMD EPYC), summing to 29 s.", "BoltzTraP2, band interpolation and Boltzmann transport (2 atoms, 5 bands, 57 irreducible k-points): 5 s on 4 vCPUs (AMD EPYC).", "BoltzTraP2, band interpolation and search for valleys (2 atoms, 5 bands, 57 irreducible k-points): 3 s on 4 vCPUs (AMD EPYC).", "Together these used 3.7 vCPU-minutes."]}}